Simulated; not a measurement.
{"formula": "Li2AgCrF8", "space_group": "Cmmm", "property": "electric field gradients and quadrupole couplings", "method": {"name": "r²SCAN+U (U = 1 eV on Cr)", "program": "dft", "known_error": "In our tests on 74 crystals, none a known magnet or with a U, 83 quadrupole couplings lay typically 10% from the measured ones, but small ones can be far off, and in four salts with nearly degenerate d orbitals Fe's Mössbauer splittings were mostly 1.6 to 3 times too large."}, "notes": ["The gradients are for atoms at rest. Vzz is the tensor's principal value of largest size. A coupling is the size of eQVzz/h, for the isotope's tabulated quadrupole moment Q (Stone, IAEA, INDC(NDS)-0833, 2021). A site's number counts its element's sites in the structure's order.", "The gradients are those of the magnetic state, whose order, uneven filling of the orbitals or slight distortion can give a site a gradient or an asymmetry that the structure's symmetry forbids. Where it makes a site's atoms differ, the largest is given. An NQR line leaves out the hyperfine field of that order, which would split it.", "The remaining notes are on the crystal's structure and ground state.", "r²SCAN+U can choose the wrong magnetic order, or give one to a crystal that really has none."], "caution": "The crystal's structure or ground state is in some doubt; see the notes after the results.", "values": {"sites": {"Li": {"Vzz_1e21_V_per_m2": -0.042, "asymmetry": 0.69, "Vzz_axis": "along c", "isotope": "7Li", "quadrupole_coupling_size_MHz": 0.041, "highest_NQR_line_MHz": 0.022}, "Ag": {"Vzz_1e21_V_per_m2": 12.2, "asymmetry": 0.36}, "Cr": {"Vzz_1e21_V_per_m2": -9.46, "asymmetry": 0.54, "isotope": "53Cr", "quadrupole_coupling_size_MHz": 34.3, "highest_NQR_line_MHz": 18.0}, "F1": {"Vzz_1e21_V_per_m2": 12.6, "asymmetry": 0.24}, "F2": {"Vzz_1e21_V_per_m2": 8.73, "asymmetry": 0.6}, "F3": {"Vzz_1e21_V_per_m2": 9.46, "asymmetry": 0.51}}}, "structure": {"cell": {"a": 6.48, "b": 6.424, "c": 6.605}, "sites": [["Li", "4k", 0, 0, 0.2361], ["Ag", "2b", 0.5, 0, 0], ["Cr", "2c", 0.5, 0, 0.5], ["F", "4g", 0.1879, 0, 0], ["F", "4h", 0.2231, 0, 0.5], ["F", "8n", 0, 0.3022, 0.2977]], "relaxed_in": "r²SCAN+U (U = 1 eV on Cr)", "starting_structure": "a calculated one from the Alexandria database"}, "ground_state": {"method": "r²SCAN+U", "program": "dft", "energy_above_hull_meV_per_atom": 33, "magnetic_order": "antiferromagnetic"}, "notes_on_the_results": {"notes": ["The remaining notes are on the crystal's structure and ground state.", "The electrons with a U may settle in several states, and this is the lowest that a search found in this cell.", "The crystal has moments on Ag, which has no U, and in our tests on such compounds the gap in r²SCAN+U was typically a third of HSE06's."]}, "run_times": {"this_property": ["r²SCAN+U single point with electric field gradients (24 atoms, 140 k-points, spin-polarised): 23 s on 16 vCPUs (Intel Xeon)."]}}